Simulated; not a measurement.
{"material": "monolayer PdS₂ on CoSi₂(111)", "family": "contacts to monolayer semiconductors", "design": {"channel": "PdS2", "contact": "CoSi2", "face": null}, "system": "monolayer PdS₂ on CoSi₂(111)", "channel": "PdS₂", "contact": "CoSi₂", "contact_structure": "fluorite", "contact_face": "(111)", "method": "One unstrained sheet on a slab of the contact, relaxed in r²SCAN+rVV10 by our DFT code, with 0.1 eV of Gaussian smearing, from a structure that the learned potential PET-MAD had chosen and relaxed. The free sheet's HSE06 band edges, with spin–orbit shifts from r²SCAN in VASP, are placed by the electrostatic potential at the sheet's innermost atoms. The values are the cells' weighted mean.", "check_against_measurements": {"summary": "Against published spectra of 18 monolayers on clean conductors (such as those of Bruix et al.), hole barriers were 0.20 eV off (root mean square, and 0.64 at worst), and the change from one channel to another 0.13 eV off, while three monolayer transistors' electron barriers (Xing et al. and Liu et al.) were 0.16 to 0.63 eV under the calculated ones. The change from one contact to another is much less sure: in those spectra it was 0.23 eV off, no better than predicting no change (0.20), and in devices, mostly of thicker flakes that were calculated as one sheet, it was 0.34 eV off against 0.42, a gain that rests on one laboratory's series, with only 5 of 14 large calculated changes measured at half their size or more. One more measured contact gave no result, as its relaxation didn't settle. A later comparison, with one spectrum each of MoSSe, WSSe, PtTe₂, phosphorene, arsenene and PbI₂ (such as that of Sakano et al.), was worse: their hole barriers were 0.38 eV off (0.73 for phosphorene), and a change of channel 0.41 eV, against 0.73 for predicting none. Beyond those, only the dichalcogenides of Mo and W, PtSe₂, InSe and GaSe were compared. The other properties, the metallic compounds and most of the other contacts weren't.", "properties": {"electron barrier": {"bar": "missed, with an error of 0.23 eV in a change of contact in spectra, against 0.20 for predicting no change, though it met the bar in devices and, over all the spectra, for a change of channel", "least_change_taken_as_resolved": "0.45 eV"}, "hole barrier": {"bar": "missed, with an error of 0.23 eV in a change of contact in spectra, against 0.20 for predicting no change, though it met the bar in devices and, over all the spectra, for a change of channel", "least_change_taken_as_resolved": "0.45 eV"}}, "failed": {"a barrier's change between two contacts, against spectra": "an error in a change of 0.23 eV, against a bar of 0.40 and 0.20 for predicting no change, though it beat that against devices"}}, "limits": "This is an ideal, clean and static contact to an undoped sheet, unlike a metal that is evaporated straight onto one. The free sheet's edges are moved rigidly, which leaves out the contact's screening of the gap and the mixing of their states. Barriers read from transistors can be far lower. Only pure Fe, Co and Ni have spin, and no charge density wave is looked for, though a contact's free top layer can relax into one. The sheet can shift one thin slab's work function by up to about 0.3 eV.", "caution": "Some of these results are doubtful; see the notes after them.", "definitions": "The electron barrier is the sheet's conduction edge less the Fermi level, and the hole barrier the Fermi level less its valence edge. The spacing is between the two facing planes of atoms. The work of separation parts the two without letting either relax.", "free_sheet": {"structure": "pentagonal", "lattice_A": [5.407, 5.526], "ionisation_energy_eV": 6.224, "electron_affinity_eV": 3.987}, "values": {"electron_barrier_eV": 0.781, "hole_barrier_eV": 1.456, "work_function_of_slab_underside_eV": 5.247, "vacuum_level_change_on_adding_sheet_eV": -0.412, "rigid_work_of_separation_J_per_m2": 1.122, "spacing_between_outer_planes_A": 2.3}, "cells": [{"contact_thickness": "9 planes", "contact_strains": [0.033, -0.0117], "area_A2": 149.4, "weight": 0.5, "values": {"electron_barrier_eV": 0.8, "hole_barrier_eV": 1.437, "work_function_of_slab_underside_eV": 5.257, "vacuum_level_change_on_adding_sheet_eV": -0.344, "rigid_work_of_separation_J_per_m2": 1.173, "spacing_between_outer_planes_A": 2.385}, "largest_force_eV_per_A": 0.034, "structure_from_learned_potential": {"cell_A": [[5.407, 5.526, 0.0], [-16.221, 11.052, 0.0], [0.0, 0.0, 26.114]], "symbols": ["S", "S", "Pd", "Pd", "S", "S", "S", "S", "Pd", "Pd", "S", "S", "S", "S", "Pd", "Pd", "S", "S", "S", "S", "Pd", "Pd", "S", "S", "S", "S", "Pd", "Pd", "S", "S", "Si", "Si", "Si", "Si", "Si", "Si", "Si", "Si", "Si", "Si", "Si", "Si", "Co", "Co", "Co", "Co", "Co", "Co", "Co", "Co", "Co", "Co", "Co", "Co", "Si", "Si", "Si", "Si", "Si", "Si", "Si", "Si", "Si", "Si", "Si", "Si", "Si", "Si", "Si", "Si", "Si", "Si", "Si", "Si", "Si", "Si", "Si", "Si", "Co", "Co", "Co", "Co", "Co", "Co", "Co", "Co", "Co", "Co", "Co", "Co", "Si", "Si", "Si", "Si", "Si", "Si", "Si", "Si", "Si", "Si", "Si", "Si", "Si", "Si", "Si", "Si", "Si", "Si", "Si", "Si", "Si", "Si", "Si", "Si", "Co", "Co", "Co", "Co", "Co", "Co", "Co", "Co", "Co", "Co", "Co", "Co", "Si", "Si", "Si", "Si", "Si", "Si", "Si", "Si", "Si", "Si", "Si", "Si"], "positions_A": [[-12.073, 12.09, 19.005], [-10.506, 14.922, 19.114], [-9.991, 12.794, 18.246], [-7.255, 15.514, 18.18], [-9.439, 16.147, 17.805], [-7.959, 13.475, 17.373], [-6.519, 6.524, 17.366], [-5.172, 9.385, 17.332], [-4.53, 7.288, 16.501], [-1.452, 10.033, 16.367], [-4.444, 10.84, 15.939], [-2.227, 7.839, 16.363], [-6.646, 12.075, 18.171], [-5.028, 14.816, 18.303], [-4.788, 12.877, 16.99], [-1.963, 15.617, 17.188], [-4.188, 16.317, 17.16], [-2.812, 13.766, 15.958], [-1.336, 1.188, 18.798], [0.26, 3.984, 18.539], [0.871, 1.754, 18.282], [3.619, 4.464, 18.294], [1.598, 4.96, 17.287], [3.062, 2.281, 17.74], [-1.225, 6.661, 17.797], [0.402, 9.404, 17.827], [1.008, 7.201, 17.444], [3.709, 9.931, 17.342], [1.596, 10.51, 16.533], [3.249, 7.662, 17.122], [-9.924, 12.937, 14.329], [-6.362, 12.061, 14.282], [-12.625, 10.172, 14.349], [-9.094, 9.312, 14.294], [-5.395, 8.238, 14.33], [-1.766, 7.337, 14.254], [1.784, 6.446, 14.332], [-7.98, 5.482, 14.438], [-4.478, 4.586, 14.336], [-0.909, 3.7, 14.393], [2.697, 2.783, 14.358], [-0.008, 0.026, 14.372], [-11.139, 8.606, 13.698], [-7.539, 7.654, 13.856], [-8.413, 11.383, 13.703], [-4.827, 10.43, 13.848], [-1.159, 9.494, 13.698], [-2.994, 3.012, 13.682], [0.602, 2.138, 13.758], [-3.906, 6.742, 13.691], [-0.294, 5.783, 13.7], [3.311, 4.896, 13.744], [-9.32, 15.056, 13.742], [-12.018, 12.288, 13.727], [-10.544, 10.764, 12.958], [-6.911, 9.8, 12.993], [-7.838, 13.526, 12.957], [-9.608, 7.033, 12.973], [-6.011, 6.133, 12.967], [-2.397, 5.147, 12.986], [1.215, 4.247, 12.98], [-3.293, 8.903, 12.981], [0.325, 7.921, 12.967], [-1.477, 1.489, 12.983], [-14.118, 11.649, 12.98], [-11.408, 14.414, 12.973], [-9.312, 15.043, 11.441], [-11.114, 8.596, 11.441], [-12.016, 12.28, 11.441], [-8.411, 11.359, 11.441], [-4.806, 10.438, 11.441], [-1.202, 9.517, 11.441], [-3.004, 3.07, 11.441], [-7.51, 7.675, 11.441], [-3.905, 6.754, 11.441], [-0.3, 5.833, 11.441], [3.304, 4.912, 11.441], [0.601, 2.149, 11.441], [-10.514, 10.745, 10.685], [-6.909, 9.824, 10.685], [-7.81, 13.508, 10.685], [-9.612, 7.061, 10.685], [-6.008, 6.14, 10.685], [-2.403, 5.219, 10.685], [1.202, 4.298, 10.685], [-3.304, 8.903, 10.685], [0.3, 7.982, 10.685], [-1.502, 1.535, 10.685], [-14.118, 11.666, 10.685], [-11.415, 14.429, 10.685], [-9.913, 12.894, 9.909], [-6.308, 11.973, 9.909], [-12.616, 10.131, 9.909], [-9.012, 9.21, 9.909], [-5.407, 8.289, 9.909], [-1.802, 7.368, 9.909], [1.802, 6.447, 9.909], [-8.11, 5.526, 9.909], [-4.506, 4.605, 9.909], [-0.901, 3.684, 9.909], [2.704, 2.763, 9.909], [0.0, 0.0, 9.909], [-14.118, 11.666, 8.37], [-10.514, 10.745, 8.37], [-11.415, 14.429, 8.37], [-7.81, 13.508, 8.37], [-9.612, 7.061, 8.37], [-6.008, 6.14, 8.37], [-2.403, 5.219, 8.37], [-6.909, 9.824, 8.37], [-3.304, 8.903, 8.37], [0.3, 7.982, 8.37], [-1.502, 1.535, 8.37], [1.202, 4.298, 8.37], [-9.913, 12.894, 7.609], [-6.308, 11.973, 7.609], [-12.616, 10.131, 7.609], [-9.012, 9.21, 7.609], [-5.407, 8.289, 7.609], [-1.802, 7.368, 7.609], [1.802, 6.447, 7.609], [-8.11, 5.526, 7.609], [-4.506, 4.605, 7.609], [-0.901, 3.684, 7.609], [2.704, 2.763, 7.609], [0.0, 0.0, 7.609], [-9.312, 15.043, 7.0], [-11.114, 8.596, 7.0], [-12.016, 12.28, 7.0], [-8.411, 11.359, 7.0], [-4.806, 10.438, 7.0], [-1.202, 9.517, 7.0], [-3.004, 3.07, 7.0], [-7.51, 7.675, 7.0], [-3.905, 6.754, 7.0], [-0.3, 5.833, 7.0], [3.304, 4.912, 7.0], [0.601, 2.149, 7.0]]}, "structure_after_dft": {"cell_A": [[5.407, 5.526, 0.0], [-16.221, 11.052, 0.0], [0.0, 0.0, 26.114]], "symbols": ["S", "S", "Pd", "Pd", "S", "S", "S", "S", "Pd", "Pd", "S", "S", "S", "S", "Pd", "Pd", "S", "S", "S", "S", "Pd", "Pd", "S", "S", "S", "S", "Pd", "Pd", "S", "S", "Si", "Si", "Si", "Si", "Si", "Si", "Si", "Si", "Si", "Si", "Si", "Si", "Co", "Co", "Co", "Co", "Co", "Co", "Co", "Co", "Co", "Co", "Co", "Co", "Si", "Si", "Si", "Si", "Si", "Si", "Si", "Si", "Si", "Si", "Si", "Si", "Si", "Si", "Si", "Si", "Si", "Si", "Si", "Si", "Si", "Si", "Si", "Si", "Co", "Co", "Co", "Co", "Co", "Co", "Co", "Co", "Co", "Co", "Co", "Co", "Si", "Si", "Si", "Si", "Si", "Si", "Si", "Si", "Si", "Si", "Si", "Si", "Si", "Si", "Si", "Si", "Si", "Si", "Si", "Si", "Si", "Si", "Si", "Si", "Co", "Co", "Co", "Co", "Co", "Co", "Co", "Co", "Co", "Co", "Co", "Co", "Si", "Si", "Si", "Si", "Si", "Si", "Si", "Si", "Si", "Si", "Si", "Si"], "positions_A": [[-12.107, 12.154, 18.726], [-10.523, 14.987, 18.812], [-10.024, 12.866, 17.972], [-7.267, 15.575, 17.924], [-9.448, 16.188, 17.475], [-7.947, 13.5, 17.181], [-6.568, 6.536, 17.516], [-5.22, 9.382, 17.364], [-4.652, 7.326, 16.514], [-1.484, 10.074, 16.425], [-4.585, 10.918, 15.91], [-2.254, 7.902, 16.34], [-6.693, 12.142, 18.153], [-5.058, 14.894, 18.281], [-4.809, 12.942, 16.998], [-1.988, 15.688, 17.12], [-4.206, 16.342, 17.033], [-2.819, 13.794, 15.988], [-1.349, 1.212, 18.478], [0.256, 3.994, 18.279], [0.849, 1.781, 17.97], [3.612, 4.511, 17.951], [1.579, 4.942, 16.944], [3.037, 2.332, 17.421], [-1.184, 6.657, 17.63], [0.486, 9.379, 17.753], [1.037, 7.211, 17.099], [3.738, 9.951, 16.984], [1.526, 10.563, 16.377], [3.277, 7.676, 16.735], [-9.923, 12.958, 14.379], [-6.347, 12.078, 14.332], [-12.634, 10.188, 14.391], [-9.091, 9.316, 14.289], [-5.382, 8.26, 14.321], [-1.78, 7.366, 14.235], [1.828, 6.473, 14.326], [-8.008, 5.522, 14.489], [-4.493, 4.608, 14.262], [-0.865, 3.735, 14.41], [2.699, 2.804, 14.403], [0.002, 0.065, 14.431], [-11.139, 8.631, 13.702], [-7.526, 7.668, 13.884], [-8.401, 11.398, 13.724], [-4.805, 10.44, 13.824], [-1.18, 9.522, 13.711], [-2.972, 3.055, 13.679], [0.618, 2.169, 13.778], [-3.893, 6.759, 13.674], [-0.268, 5.833, 13.714], [3.331, 4.919, 13.763], [-9.332, 15.077, 13.752], [-12.023, 12.306, 13.752], [-10.542, 10.788, 13.01], [-6.914, 9.811, 13.022], [-7.846, 13.547, 13.012], [-9.604, 7.055, 13.005], [-6.027, 6.155, 13.006], [-2.37, 5.178, 13.042], [1.24, 4.265, 13.02], [-3.3, 8.919, 13.005], [0.329, 7.956, 13.035], [-1.446, 1.501, 13.029], [-14.119, 11.66, 13.024], [-11.411, 14.419, 13.024], [-9.312, 15.043, 11.451], [-11.114, 8.596, 11.451], [-12.016, 12.28, 11.451], [-8.411, 11.359, 11.451], [-4.806, 10.438, 11.451], [-1.202, 9.517, 11.451], [-3.004, 3.07, 11.451], [-7.51, 7.675, 11.451], [-3.905, 6.754, 11.451], [-0.3, 5.833, 11.451], [3.304, 4.912, 11.451], [0.601, 2.149, 11.451], [-10.514, 10.745, 10.736], [-6.909, 9.824, 10.736], [-7.81, 13.508, 10.736], [-9.612, 7.061, 10.736], [-6.008, 6.14, 10.736], [-2.403, 5.219, 10.736], [1.202, 4.298, 10.736], [-3.304, 8.903, 10.736], [0.3, 7.982, 10.736], [-1.502, 1.535, 10.736], [-14.118, 11.666, 10.736], [-11.415, 14.429, 10.736], [-9.913, 12.894, 9.981], [-6.308, 11.973, 9.981], [-12.616, 10.131, 9.981], [-9.012, 9.21, 9.981], [-5.407, 8.289, 9.981], [-1.802, 7.368, 9.981], [1.802, 6.447, 9.981], [-8.11, 5.526, 9.981], [-4.506, 4.605, 9.981], [-0.901, 3.684, 9.981], [2.704, 2.763, 9.981], [0.0, 0.0, 9.981], [-14.118, 11.666, 8.434], [-10.514, 10.745, 8.434], [-11.415, 14.429, 8.434], [-7.81, 13.508, 8.434], [-9.612, 7.061, 8.434], [-6.008, 6.14, 8.434], [-2.403, 5.219, 8.434], [-6.909, 9.824, 8.434], [-3.304, 8.903, 8.434], [0.3, 7.982, 8.434], [-1.502, 1.535, 8.434], [1.202, 4.298, 8.434], [-9.913, 12.894, 7.703], [-6.308, 11.973, 7.703], [-12.616, 10.131, 7.703], [-9.012, 9.21, 7.703], [-5.407, 8.289, 7.703], [-1.802, 7.368, 7.703], [1.802, 6.447, 7.703], [-8.11, 5.526, 7.703], [-4.506, 4.605, 7.703], [-0.901, 3.684, 7.703], [2.704, 2.763, 7.703], [0.0, 0.0, 7.703], [-9.312, 15.043, 7.07], [-11.114, 8.596, 7.07], [-12.016, 12.28, 7.07], [-8.411, 11.359, 7.07], [-4.806, 10.438, 7.07], [-1.202, 9.517, 7.07], [-3.004, 3.07, 7.07], [-7.51, 7.675, 7.07], [-3.905, 6.754, 7.07], [-0.3, 5.833, 7.07], [3.304, 4.912, 7.07], [0.601, 2.149, 7.07]]}}, {"contact_thickness": "12 planes", "contact_strains": [0.033, -0.0117], "area_A2": 149.4, "weight": 0.5, "values": {"electron_barrier_eV": 0.763, "hole_barrier_eV": 1.474, "work_function_of_slab_underside_eV": 5.238, "vacuum_level_change_on_adding_sheet_eV": -0.481, "rigid_work_of_separation_J_per_m2": 1.071, "spacing_between_outer_planes_A": 2.216}, "largest_force_eV_per_A": 0.036, "structure_from_learned_potential": {"cell_A": [[5.407, 5.526, 0.0], [-16.221, 11.052, 0.0], [0.0, 0.0, 28.676]], "symbols": ["S", "S", "Pd", "Pd", "S", "S", "S", "S", "Pd", "Pd", "S", "S", "S", "S", "Pd", "Pd", "S", "S", "S", "S", "Pd", "Pd", "S", "S", "S", "S", "Pd", "Pd", "S", "S", "Si", "Si", "Si", "Si", "Si", "Si", "Si", "Si", "Si", "Si", "Si", "Si", "Co", "Co", "Co", "Co", "Co", "Co", "Co", "Co", "Co", "Co", "Co", "Co", "Si", "Si", "Si", "Si", "Si", "Si", "Si", "Si", "Si", "Si", "Si", "Si", "Si", "Si", "Si", "Si", "Si", "Si", "Si", "Si", "Si", "Si", "Si", "Si", "Co", "Co", "Co", "Co", "Co", "Co", "Co", "Co", "Co", "Co", "Co", "Co", "Si", "Si", "Si", "Si", "Si", "Si", "Si", "Si", "Si", "Si", "Si", "Si", "Si", "Si", "Si", "Si", "Si", "Si", "Si", "Si", "Si", "Si", "Si", "Si", "Co", "Co", "Co", "Co", "Co", "Co", "Co", "Co", "Co", "Co", "Co", "Co", "Si", "Si", "Si", "Si", "Si", "Si", "Si", "Si", "Si", "Si", "Si", "Si", "Si", "Si", "Si", "Si", "Si", "Si", "Si", "Si", "Si", "Si", "Si", "Si", "Co", "Co", "Co", "Co", "Co", "Co", "Co", "Co", "Co", "Co", "Co", "Co", "Si", "Si", "Si", "Si", "Si", "Si", "Si", "Si", "Si", "Si", "Si", "Si"], "positions_A": [[-11.096, 11.186, 20.28], [-9.489, 13.99, 20.469], [-8.971, 11.894, 19.528], [-5.864, 14.624, 19.328], [-8.877, 15.408, 19.006], [-6.682, 12.437, 19.464], [-5.716, 5.708, 21.676], [-4.185, 8.533, 21.58], [-3.607, 6.357, 20.931], [-0.846, 9.093, 20.919], [-2.988, 9.68, 20.318], [-1.568, 7.064, 20.107], [-5.756, 11.305, 20.987], [-4.107, 14.098, 20.997], [-3.531, 11.879, 20.67], [-0.792, 14.572, 20.53], [-2.877, 15.114, 19.67], [-1.313, 12.334, 20.211], [-0.337, 0.142, 21.066], [1.267, 2.943, 20.986], [1.719, 0.826, 20.128], [4.524, 3.54, 20.211], [2.365, 4.108, 19.64], [3.857, 1.469, 19.235], [-0.283, 5.683, 20.962], [1.346, 8.387, 21.245], [1.803, 6.329, 20.208], [4.504, 9.096, 20.298], [2.286, 9.792, 20.062], [3.993, 6.895, 19.768], [-9.888, 12.855, 17.384], [-6.262, 11.944, 17.32], [-12.503, 10.056, 17.448], [-8.984, 9.192, 17.42], [-5.398, 8.309, 17.397], [-1.79, 7.373, 17.441], [1.774, 6.483, 17.42], [-8.107, 5.525, 17.352], [-4.506, 4.637, 17.388], [-0.888, 3.722, 17.433], [2.576, 2.906, 17.353], [-0.069, 0.09, 17.265], [-11.067, 8.573, 16.722], [-7.491, 7.632, 16.73], [-8.419, 11.351, 16.755], [-4.785, 10.397, 16.734], [-1.185, 9.496, 16.793], [-3.01, 3.062, 16.751], [0.59, 2.148, 16.722], [-3.896, 6.744, 16.795], [-0.303, 5.821, 16.757], [3.307, 4.929, 16.688], [-9.338, 15.033, 16.917], [-12.086, 12.295, 17.045], [-10.517, 10.752, 16.025], [-6.904, 9.77, 16.036], [-7.798, 13.497, 16.022], [-9.576, 7.012, 16.012], [-5.98, 6.1, 16.024], [-2.396, 5.19, 16.042], [1.171, 4.308, 15.991], [-3.275, 8.852, 16.03], [0.303, 7.949, 16.032], [-1.529, 1.556, 15.998], [-14.103, 11.631, 16.024], [-11.417, 14.392, 16.045], [-9.312, 15.043, 14.48], [-11.114, 8.596, 14.48], [-12.016, 12.28, 14.48], [-8.411, 11.359, 14.48], [-4.806, 10.438, 14.48], [-1.202, 9.517, 14.48], [-3.004, 3.07, 14.48], [-7.51, 7.675, 14.48], [-3.905, 6.754, 14.48], [-0.3, 5.833, 14.48], [3.304, 4.912, 14.48], [0.601, 2.149, 14.48], [-10.514, 10.745, 13.738], [-6.909, 9.824, 13.738], [-7.81, 13.508, 13.738], [-9.612, 7.061, 13.738], [-6.008, 6.14, 13.738], [-2.403, 5.219, 13.738], [1.202, 4.298, 13.738], [-3.304, 8.903, 13.738], [0.3, 7.982, 13.738], [-1.502, 1.535, 13.738], [-14.118, 11.666, 13.738], [-11.415, 14.429, 13.738], [-9.913, 12.894, 12.975], [-6.308, 11.973, 12.975], [-12.616, 10.131, 12.975], [-9.012, 9.21, 12.975], [-5.407, 8.289, 12.975], [-1.802, 7.368, 12.975], [1.802, 6.447, 12.975], [-8.11, 5.526, 12.975], [-4.506, 4.605, 12.975], [-0.901, 3.684, 12.975], [2.704, 2.763, 12.975], [0.0, 0.0, 12.975], [-14.118, 11.666, 11.432], [-10.514, 10.745, 11.432], [-11.415, 14.429, 11.432], [-7.81, 13.508, 11.432], [-9.612, 7.061, 11.432], [-6.008, 6.14, 11.432], [-2.403, 5.219, 11.432], [-6.909, 9.824, 11.432], [-3.304, 8.903, 11.432], [0.3, 7.982, 11.432], [-1.502, 1.535, 11.432], [1.202, 4.298, 11.432], [-9.913, 12.894, 10.677], [-6.308, 11.973, 10.677], [-12.616, 10.131, 10.677], [-9.012, 9.21, 10.677], [-5.407, 8.289, 10.677], [-1.802, 7.368, 10.677], [1.802, 6.447, 10.677], [-8.11, 5.526, 10.677], [-4.506, 4.605, 10.677], [-0.901, 3.684, 10.677], [2.704, 2.763, 10.677], [0.0, 0.0, 10.677], [-9.312, 15.043, 9.909], [-11.114, 8.596, 9.909], [-12.016, 12.28, 9.909], [-8.411, 11.359, 9.909], [-4.806, 10.438, 9.909], [-1.202, 9.517, 9.909], [-3.004, 3.07, 9.909], [-7.51, 7.675, 9.909], [-3.905, 6.754, 9.909], [-0.3, 5.833, 9.909], [3.304, 4.912, 9.909], [0.601, 2.149, 9.909], [2.704, 2.763, 8.369], [-9.913, 12.894, 8.369], [0.0, 0.0, 8.369], [-12.616, 10.131, 8.369], [-9.012, 9.21, 8.369], [-5.407, 8.289, 8.369], [-1.802, 7.368, 8.369], [-6.308, 11.973, 8.369], [-8.11, 5.526, 8.369], [-4.506, 4.605, 8.369], [-0.901, 3.684, 8.369], [1.802, 6.447, 8.369], [-9.312, 15.043, 7.609], [-11.114, 8.596, 7.609], [-12.016, 12.28, 7.609], [-8.411, 11.359, 7.609], [-4.806, 10.438, 7.609], [-1.202, 9.517, 7.609], [-3.004, 3.07, 7.609], [-7.51, 7.675, 7.609], [-3.905, 6.754, 7.609], [-0.3, 5.833, 7.609], [3.304, 4.912, 7.609], [0.601, 2.149, 7.609], [-14.118, 11.666, 7.0], [-10.514, 10.745, 7.0], [-11.415, 14.429, 7.0], [-7.81, 13.508, 7.0], [-9.612, 7.061, 7.0], [-6.008, 6.14, 7.0], [-2.403, 5.219, 7.0], [-6.909, 9.824, 7.0], [-3.304, 8.903, 7.0], [0.3, 7.982, 7.0], [-1.502, 1.535, 7.0], [1.202, 4.298, 7.0]]}, "structure_after_dft": {"cell_A": [[5.407, 5.526, 0.0], [-16.221, 11.052, 0.0], [0.0, 0.0, 28.676]], "symbols": ["S", "S", "Pd", "Pd", "S", "S", "S", "S", "Pd", "Pd", "S", "S", "S", "S", "Pd", "Pd", "S", "S", "S", "S", "Pd", "Pd", "S", "S", "S", "S", "Pd", "Pd", "S", "S", "Si", "Si", "Si", "Si", "Si", "Si", "Si", "Si", "Si", "Si", "Si", "Si", "Co", "Co", "Co", "Co", "Co", "Co", "Co", "Co", "Co", "Co", "Co", "Co", "Si", "Si", "Si", "Si", "Si", "Si", "Si", "Si", "Si", "Si", "Si", "Si", "Si", "Si", "Si", "Si", "Si", "Si", "Si", "Si", "Si", "Si", "Si", "Si", "Co", "Co", "Co", "Co", "Co", "Co", "Co", "Co", "Co", "Co", "Co", "Co", "Si", "Si", "Si", "Si", "Si", "Si", "Si", "Si", "Si", "Si", "Si", "Si", "Si", "Si", "Si", "Si", "Si", "Si", "Si", "Si", "Si", "Si", "Si", "Si", "Co", "Co", "Co", "Co", "Co", "Co", "Co", "Co", "Co", "Co", "Co", "Co", "Si", "Si", "Si", "Si", "Si", "Si", "Si", "Si", "Si", "Si", "Si", "Si", "Si", "Si", "Si", "Si", "Si", "Si", "Si", "Si", "Si", "Si", "Si", "Si", "Co", "Co", "Co", "Co", "Co", "Co", "Co", "Co", "Co", "Co", "Co", "Co", "Si", "Si", "Si", "Si", "Si", "Si", "Si", "Si", "Si", "Si", "Si", "Si"], "positions_A": [[-11.069, 11.174, 20.282], [-9.437, 13.98, 20.564], [-8.978, 11.903, 19.516], [-5.889, 14.602, 19.393], [-8.93, 15.402, 19.008], [-6.682, 12.45, 19.392], [-5.731, 5.659, 21.478], [-4.189, 8.487, 21.381], [-3.644, 6.319, 20.681], [-0.847, 9.078, 20.652], [-3.008, 9.618, 20.052], [-1.586, 7.032, 19.876], [-5.733, 11.242, 20.859], [-4.053, 14.022, 20.963], [-3.523, 11.828, 20.43], [-0.77, 14.533, 20.263], [-2.92, 15.107, 19.577], [-1.296, 12.286, 19.954], [-0.377, 0.143, 21.019], [1.292, 2.932, 20.974], [1.698, 0.821, 20.101], [4.554, 3.512, 20.165], [2.408, 4.016, 19.53], [3.885, 1.429, 19.231], [-0.266, 5.646, 20.638], [1.344, 8.367, 21.076], [1.848, 6.339, 19.881], [4.553, 9.032, 19.98], [2.235, 9.736, 19.826], [4.077, 6.809, 19.542], [-9.893, 12.857, 17.372], [-6.28, 11.935, 17.272], [-12.54, 10.073, 17.474], [-8.998, 9.208, 17.376], [-5.392, 8.333, 17.415], [-1.788, 7.372, 17.433], [1.78, 6.493, 17.363], [-8.106, 5.546, 17.348], [-4.5, 4.656, 17.426], [-0.864, 3.751, 17.394], [2.585, 2.942, 17.39], [-0.066, 0.12, 17.328], [-11.092, 8.592, 16.729], [-7.494, 7.657, 16.729], [-8.426, 11.359, 16.724], [-4.78, 10.423, 16.723], [-1.179, 9.521, 16.791], [-2.994, 3.093, 16.754], [0.612, 2.171, 16.718], [-3.901, 6.77, 16.775], [-0.299, 5.858, 16.706], [3.324, 4.947, 16.685], [-9.335, 15.039, 16.89], [-12.106, 12.298, 17.061], [-10.54, 10.762, 16.037], [-6.904, 9.78, 16.05], [-7.812, 13.504, 16.017], [-9.585, 7.033, 16.032], [-5.978, 6.116, 16.035], [-2.404, 5.214, 16.057], [1.192, 4.328, 16.002], [-3.272, 8.869, 16.042], [0.31, 7.987, 16.047], [-1.511, 1.565, 16.008], [-14.113, 11.633, 16.033], [-11.424, 14.394, 16.056], [-9.312, 15.043, 14.472], [-11.114, 8.596, 14.472], [-12.016, 12.28, 14.472], [-8.411, 11.359, 14.472], [-4.806, 10.438, 14.472], [-1.202, 9.517, 14.472], [-3.004, 3.07, 14.472], [-7.51, 7.675, 14.472], [-3.905, 6.754, 14.472], [-0.3, 5.833, 14.472], [3.304, 4.912, 14.472], [0.601, 2.149, 14.472], [-10.514, 10.745, 13.749], [-6.909, 9.824, 13.749], [-7.81, 13.508, 13.749], [-9.612, 7.061, 13.749], [-6.008, 6.14, 13.749], [-2.403, 5.219, 13.749], [1.202, 4.298, 13.749], [-3.304, 8.903, 13.749], [0.3, 7.982, 13.749], [-1.502, 1.535, 13.749], [-14.118, 11.666, 13.749], [-11.415, 14.429, 13.749], [-9.913, 12.894, 13.02], [-6.308, 11.973, 13.02], [-12.616, 10.131, 13.02], [-9.012, 9.21, 13.02], [-5.407, 8.289, 13.02], [-1.802, 7.368, 13.02], [1.802, 6.447, 13.02], [-8.11, 5.526, 13.02], [-4.506, 4.605, 13.02], [-0.901, 3.684, 13.02], [2.704, 2.763, 13.02], [0.0, 0.0, 13.02], [-14.118, 11.666, 11.439], [-10.514, 10.745, 11.439], [-11.415, 14.429, 11.439], [-7.81, 13.508, 11.439], [-9.612, 7.061, 11.439], [-6.008, 6.14, 11.439], [-2.403, 5.219, 11.439], [-6.909, 9.824, 11.439], [-3.304, 8.903, 11.439], [0.3, 7.982, 11.439], [-1.502, 1.535, 11.439], [1.202, 4.298, 11.439], [-9.913, 12.894, 10.725], [-6.308, 11.973, 10.725], [-12.616, 10.131, 10.725], [-9.012, 9.21, 10.725], [-5.407, 8.289, 10.725], [-1.802, 7.368, 10.725], [1.802, 6.447, 10.725], [-8.11, 5.526, 10.725], [-4.506, 4.605, 10.725], [-0.901, 3.684, 10.725], [2.704, 2.763, 10.725], [0.0, 0.0, 10.725], [-9.312, 15.043, 9.966], [-11.114, 8.596, 9.966], [-12.016, 12.28, 9.966], [-8.411, 11.359, 9.966], [-4.806, 10.438, 9.966], [-1.202, 9.517, 9.966], [-3.004, 3.07, 9.966], [-7.51, 7.675, 9.966], [-3.905, 6.754, 9.966], [-0.3, 5.833, 9.966], [3.304, 4.912, 9.966], [0.601, 2.149, 9.966], [2.704, 2.763, 8.426], [-9.913, 12.894, 8.426], [0.0, 0.0, 8.426], [-12.616, 10.131, 8.426], [-9.012, 9.21, 8.426], [-5.407, 8.289, 8.426], [-1.802, 7.368, 8.426], [-6.308, 11.973, 8.426], [-8.11, 5.526, 8.426], [-4.506, 4.605, 8.426], [-0.901, 3.684, 8.426], [1.802, 6.447, 8.426], [-9.312, 15.043, 7.688], [-11.114, 8.596, 7.688], [-12.016, 12.28, 7.688], [-8.411, 11.359, 7.688], [-4.806, 10.438, 7.688], [-1.202, 9.517, 7.688], [-3.004, 3.07, 7.688], [-7.51, 7.675, 7.688], [-3.905, 6.754, 7.688], [-0.3, 5.833, 7.688], [3.304, 4.912, 7.688], [0.601, 2.149, 7.688], [-14.118, 11.666, 7.06], [-10.514, 10.745, 7.06], [-11.415, 14.429, 7.06], [-7.81, 13.508, 7.06], [-9.612, 7.061, 7.06], [-6.008, 6.14, 7.06], [-2.403, 5.219, 7.06], [-6.909, 9.824, 7.06], [-3.304, 8.903, 7.06], [0.3, 7.982, 7.06], [-1.502, 1.535, 7.06], [1.202, 4.298, 7.06]]}}], "notes_on_the_results": {"notes": ["in the first cell, the atoms of the sheet's lowest plane lie from 1.55 to 3.12 Å over the contact's top plane, and the barriers are means over places that differ by up to 0.26 eV", "in the second cell, the atoms of the sheet's lowest plane lie from 1.63 to 2.67 Å over the contact's top plane, and the barriers are means over places that differ by up to 0.25 eV", "a bond in the sheet has changed by over 10%, so the barriers only say where the free sheet's edges would lie"]}, "run_times": ["starting structure from the learned potential PET-MAD, 2 runs (138 to 174 atoms): 212 to 322 s each on 16 vCPUs (AMD EPYC, Intel Xeon).", "r²SCAN+rVV10 relaxation in our DFT code, 2 runs (138 to 174 atoms): 609 to 1,007 s each on 60 vCPUs (AMD EPYC).", "r²SCAN+rVV10 single point in our DFT code, 2 runs (138 to 174 atoms): 201 to 203 s each on 60 vCPUs (AMD EPYC).", "r²SCAN+rVV10 single points on the whole and its two parts in our DFT code, 2 runs (138 to 174 atoms): 265 to 317 s each on 60 vCPUs (AMD EPYC)."]}